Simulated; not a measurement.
{"formula": "BaSr2In2O6", "space_group": "I4/mmm", "property": "effective masses", "method": {"name": "r²SCAN without spin–orbit coupling or phonons, as the bare bands' conductivity masses, averaged over each edge's carriers at 300 K", "program": "The DFT code and BoltzTraP2 26.3.1", "known_error": "In our tests against HSE06 with spin–orbit coupling, r²SCAN's mean masses were 8% off for the electrons of 12 semiconductors and 13% off for the holes of nine, which were mostly too light."}, "notes": ["A carrier's mass is the harmonic mean over directions.", "The distance to the next band is the least at one k-point, among the states within 0.1 eV of the edge.", "Values are capped at 50 mₑ. A heavier mass is only rough, and the interpolation's noise can make it far too light.", "Coordinates of k are in the reciprocal axes of the conventional cell.", "The remaining notes are on the crystal's structure and ground state.", "Another structure of this formula, one from the Materials Project in space group I4mm, lies 40 meV per atom below the crystal.", "The gap of an oxide of Zn, Cd, In or tetravalent Sn in r²SCAN is often half the real one."], "values": {"electron_mass_mₑ": 0.38, "electron_masses_by_direction_mₑ": {"in the ab plane": 0.3, "along c": 0.78}, "electron_density_of_states_mass_mₑ": 0.39, "effective_density_of_conduction_states_at_300_K_per_cm3": 6.2e+18, "conduction_bottom_at": "Γ", "distance_to_the_next_conduction_band_eV": 1.71, "hole_mass_mₑ": 0.94, "hole_masses_by_direction_mₑ": {"in the ab plane": 0.63, "along c": "over 50"}, "hole_density_of_states_mass_mₑ": 2.3, "effective_density_of_valence_states_at_300_K_per_cm3": 8.6e+19, "valence_top_at": "zone-boundary point k = (0.5, 0.5, 0.5)", "distance_to_the_next_valence_band_eV": 0.01}, "structure": {"cell": {"a": 4.158, "c": 20.991}, "sites": [["Ba", "2a", 0, 0, 0], ["Sr", "4e", 0, 0, 0.1842], ["In", "4e", 0, 0, 0.3939], ["O", "4e", 0, 0, 0.2962], ["O", "8g", 0, 0.5, 0.0875]], "relaxed_in": "r²SCAN", "starting_structure": "a calculated one from the Open Quantum Materials Database"}, "ground_state": {"method": "r²SCAN", "program": "dft", "energy_above_hull_meV_per_atom": 86, "magnetic_order": "none"}, "notes_on_the_results": {"notes": ["Holes, whose edge lies at the zone-boundary point k = (0.5, 0.5, 0.5): 0.63 mₑ in the ab plane and 7200 along c, with a harmonic mean of 0.94. Their density-of-states mass, with all bands and valleys, is 2.27 mₑ. At the edge's own wavevector, the next band lies 0.02 eV lower. Among the states within 0.1 eV of the edge, that vertical distance falls to about 0.01 eV."]}, "run_times": {"this_property": ["r²SCAN single point with band energies, 4 runs (11 atoms, 64 k-points): from 6 s (bands at 1 k-point) to 19 s (bands at 111 k-points) on 4 vCPUs (AMD EPYC), summing to 46 s.", "r²SCAN single point with band energies, 3 runs (11 atoms, 64 k-points): from 9 s (bands at 192 k-points) to 12 s (bands at 320 k-points) on 16 vCPUs (AMD EPYC), summing to 32 s.", "BoltzTraP2, band interpolation and Boltzmann transport (11 atoms, 5 bands, 343 irreducible k-points): 29 s on 4 vCPUs (Intel Xeon).", "Together these used 14 vCPU-minutes."]}}